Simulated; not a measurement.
{"formula": "Cs2LiGdCl6", "space_group": "Fm-3m", "property": "band gap", "method": {"name": "HSE06, without phonons or spin–orbit coupling", "program": "dft", "known_error": "In our tests on 19 halides to which it gave over 6 eV, HSE06 was 2 eV narrower than the measured gap on average."}, "notes": ["HSE06 with spin–orbit coupling isn't set up here for magnets.", "The remaining notes are on the crystal's structure and ground state.", "r²SCAN+rVV10 can choose the wrong magnetic order, or give one to a crystal that really has none."], "caution": "The crystal's structure or ground state is in some doubt; see the notes after the results.", "values": {"band_gap_eV": 6.13, "gap_type": "direct", "valence_top_at": "Γ", "conduction_bottom_at": "Γ", "least_direct_gap_eV": 6.13, "band_gap_with_spin_orbit_eV": null}, "structure": {"cell": {"a": 10.432}, "sites": [["Cs", "8c", 0.25, 0.25, 0.25], ["Li", "4a", 0, 0, 0], ["Gd", "4b", 0.5, 0.5, 0.5], ["Cl", "24e", 0.2458, 0, 0]], "relaxed_in": "r²SCAN+rVV10", "starting_structure": "a calculated one from the Materials Project"}, "ground_state": {"method": "r²SCAN+rVV10", "program": "dft", "energy_above_hull_meV_per_atom": 0, "band_gap_eV": 4.27, "magnetic_order": "ferromagnetic", "kind_of_order_is_decided_in_this_method": false}, "notes_on_the_results": {"notes": ["Both edges belong to the majority spin.", "The remaining notes are on the crystal's structure and ground state.", "The magnetic order is undecided, since the lowest states are too close to rank with confidence. The spins lie 7.4 Å or more apart and hardly couple, so they would be paramagnetic at all but the lowest temperatures."]}, "run_times": {"this_property": ["HSE06 single point with band energies (10 atoms, 16 k-points, bands at 2 k-points, spin-polarised): 15 s on 16 vCPUs (AMD EPYC)."]}}